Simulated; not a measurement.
{"formula": "Cs2Mn(SeO4)2·6H2O", "space_group": "P2_1/c", "property": "magnetic ground state among collinear orders", "method": {"name": "r²SCAN+U (U = 1.7 eV on Mn)", "program": "dft", "known_error": "On oxides and halides with a U in our tests, it told rightly whether a magnet has a net moment or is an antiferromagnet in 158 of 184, missed measured ordered moments by 0.3 μB on average, and gave an order to 10 of 11 that really have none. Its competing phases and elements may have used any of our builds. Put on one zero, their energies agreed within 0.13 meV per atom in nine of ten, but about one magnetic run in fifty ended in another state."}, "notes": ["The moments are spins alone, and a site's is that within a sphere whose radius is about 0.4 of its atom's shortest bond.", "In our tests on oxides of divalent Mn or Ni, the gap in r²SCAN with a U was mostly too narrow, by up to 1.8 eV."], "caution": "Some of these results are doubtful; see the notes after them.", "structure": {"cell": {"a": 6.507, "b": 13.134, "c": 9.559, "beta": 106.25}, "sites": [["Cs", "4e", 0.3516, 0.1478, 0.636], ["Mn", "2a", 0, 0, 0], ["H", "4e", 0.0145, 0.6839, 0.6548], ["H", "4e", 0.0755, 0.5983, 0.7742], ["H", "4e", 0.0961, 0.1297, 0.24], ["H", "4e", 0.3179, 0.0978, 0.2121], ["H", "4e", 0.3202, 0.64, 0.5213], ["H", "4e", 0.3415, 0.5627, 0.4031], ["Se", "4e", 0.2596, 0.643, 0.1001], ["O", "4e", 0.0073, 0.1114, 0.8272], ["O", "4e", 0.0402, 0.6843, 0.1371], ["O", "4e", 0.1659, 0.1121, 0.1648], ["O", "4e", 0.1997, 0.5709, 0.9538], ["O", "4e", 0.2986, 0.5678, 0.4934], ["O", "4e", 0.4051, 0.5747, 0.2377], ["O", "4e", 0.4053, 0.7408, 0.0773]], "relaxed_in": "r²SCAN+U (U = 1.7 eV on Mn)", "starting_structure": "a calculated one from the Materials Project"}, "values": {"magnetic_order": "ferromagnetic", "kind_of_order_is_decided_in_this_method": false, "net_moment_μB_per_formula_unit": 5.0, "magnetisation_T": 0.15, "site_moments_μB": {"Mn": 4.29}}, "ground_state": {"method": "r²SCAN+U", "program": "dft", "energy_above_hull_meV_per_atom": 0}, "notes_on_the_results": {"notes": ["The lowest orders that were compared lie within 1 meV per magnetic atom of each other, so in this method the crystal would order only below about 10 K, if at all, unless other pairs of spins couple more strongly.", "The magnetic order is undecided, since the lowest states are too close to rank with confidence. One of them has opposed spins and no net moment, and the values are for another.", "This is the lowest state found from six collinear starts. With the full k-points, and relaxed only where that promised a gain, the best other state, in which the share of Mn–Mn pairs that are opposed is none at 6.51 Å and all at 8.12 Å, lies within 0.1 meV per Mn of it."]}}